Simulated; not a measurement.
{"formula": "Ba2Mg(BO3)2", "space_group": "R-3m", "property": "point defect", "of": {"defect": "Mg vacancy"}, "method": {"name": "DD-RSH-CAM supercell at one k-point, with the atoms held where r²SCAN left them after a search in PBEsol, and corrected for its size", "program": "VASP 6.6.1, with our DFT code for the band gap and the permittivities, and pydefect 0.10.1 for the correction"}, "notes": ["Charges from +2 to −2 were calculated, in a supercell of 66 atoms whose images lie 9.9 Å apart. There, at one mean-value k-point, away from Γ, VASP relaxed 24 defect structures with PBEsol, and then, with r²SCAN, the best at each charge that the defect held. A relaxation stops, often at its first step in the second functional, once it is predicted to gain under 4 meV more in the first or 8 meV in the second, and that gain is counted. One that runs out of steps may have up to 50 meV left. The size correction (after Kumagai and Oba) uses a static permittivity of 10.7 to 12.5 by axis.", "At a charge of 0 or above, the vacancy's holes can bond the anions around it in many ways. So further starting structures brought those anions together, or moved one towards the empty site. The most promising new structures, if any, were also relaxed in r²SCAN, and count where it finds them clearly lower. A still lower one isn't ruled out.", "Only the nearest neighbours are listed, so longer bonds may be left out.", "The remaining notes are on the crystal's structure and ground state.", "The gap in r²SCAN is typically 20 to 30% too narrow, by our tests."], "caution": "Some of these results are doubtful; see the notes after them.", "structure": {"cell": {"a": 5.352, "c": 16.563}, "sites": [["Ba", "6c", 0, 0, 0.2238], ["Mg", "3a", 0, 0, 0], ["B", "6c", 0, 0, 0.4101], ["O", "18h", 0.1495, 0.8505, 0.5908]], "relaxed_in": "r²SCAN", "starting_structure": "a measured one from the Crystallography Open Database"}, "values": {"host_band_gap_eV": 8.47, "stable_charges": [2, 0, -1, -2], "transition_levels": [{"charges": "+2/0", "above_valence_band_eV": null, "below_conduction_band_eV": null}, {"charges": "0/-1", "above_valence_band_eV": 1.88, "below_conduction_band_eV": 6.59}, {"charges": "-1/-2", "above_valence_band_eV": 2.13, "below_conduction_band_eV": 6.34}]}, "ground_state": {"method": "r²SCAN", "program": "our DFT code", "energy_above_hull_meV_per_atom": 0, "magnetic_order": "none"}, "notes_on_the_results": {"notes": ["VASP then ran DD-RSH-CAM on six of the defect's structures and on the perfect cell, with the atoms held. Those are the states that were stable in r²SCAN or might become so, and the hybrid hasn't tested any other charge. The valence-band top is the perfect cell's highest level, moved by r²SCAN's step from its k-point to the true top, and the gap of 8.5 eV is DD-RSH-CAM's by our DFT code. DD-RSH-CAM's share of exact exchange falls from 100% at short range to 30% at long range, which is the inverse of the crystal's electronic permittivity, and is half way between at 0.3 Å.", "A hybrid can put a charge's structures and spins in another order than r²SCAN does, and tends to favour bonds between anions. So any other one that r²SCAN had relaxed was to be repeated too, if by r²SCAN's differences of energy it would come within 0.2 eV of being stable in DD-RSH-CAM, or within 0.8 eV where it has more such bonds than r²SCAN's choice. None came so near.", "As the Fermi level rises through the gap, the defect's charge goes from +2 to 0, then −1, then −2. (0/−1) lies 1.88 eV above the valence-band top and 6.59 eV below the conduction-band bottom. (−1/−2) lies 2.13 eV above the valence-band top and 6.34 eV below the conduction-band bottom.", "Counting from the valence-band top, the study from r²SCAN's energies, in HSE06's gap of 6.6 eV, has (0/−1) unsettled at 0.04 eV; (−1/−2) at 1.39 eV. That puts (−1/−2) 5.22 eV below HSE06's conduction-band bottom. That study's energy at a charge of −1 isn't plain r²SCAN's, whose self-interaction tends to spread a carrier. The trapped hole's energy is taken from its orbital, as calculated in the same structure without that carrier.", "At a charge of −2, its 6 nearest O (at first 2.12 Å away) move about 0.3 Å outwards. At a charge of −1, with one unpaired electron and 73% of the atoms' spin on one O, its 6 nearest O (at first 2.12 Å away) move by 0.1 to 0.3 Å outwards. At a charge of 0, one O atom nearby moves 1.1 Å, and then has 1 B at 1.47 Å and 1 O at 1.52 Å, while 3 other O atoms move 0.5 to 1.0 Å. At a charge of +2, one O atom nearby moves 1.7 Å, and then has 2 O at 1.49 Å.", "At a charge of +1, DD-RSH-CAM leaves a force of 2.8 eV/Å, net of any in the perfect cell, on an atom of a localised state that misses being stable by 0.31 eV, so that state might gain up to some tenths of an eV by relaxing. With self-interaction taken out, the study in r²SCAN traps a hole 1.39 eV from the valence-band top, at a charge of −1. Methods can differ by half an eV or more on such a carrier, even on one structure.", "In the study in r²SCAN, the last hole at a charge of +2 is bound hardly more deeply, if at all, than one that traps itself in the perfect crystal, which gains 0.44 eV with its self-interaction avoided. So it may belong or pass to the host, and that charge may not be stable. In our tests on nine oxides of Zn, Cd or main-group metals, DD-RSH-CAM's gap was always wider than the measured one, by 0.7 eV on average. So this gap may be too wide, and levels may lie nearer one edge or both than is given.", "Separate calculations, on this crystal or similar ones, suggest that, at a charge of +2, the vacancy may have a lower structure than this search found, in which an atom of another element has left its own site for the empty one. So the values that this is estimated to change most aren't given, and others may be off by some tenths of an eV. The other values and notes are for the structures that were found, which may persist behind a barrier that wasn't calculated."], "on_the_method": {"known_error": "This sort of defect wasn't checked systematically, but donors' levels deeper than 0.1 eV were 0.4 eV from measured ones on average, and anion vacancies' 0.2 eV."}}, "run_times": {"this_property": ["Our DFT code, r²SCAN DFPT permittivity and Born charges with their ground state (11 atoms, 108 k-points, further k-points of its own for the field's response): 8 s on 16 vCPUs (AMD EPYC).", "Our DFT code, RPA@r²SCAN dielectric matrix at one q-point with its ground state (11 atoms, 4 k-points, 1,229 empty bands, 150 eV screening cutoff): 7 s on 16 vCPUs (AMD EPYC).", "Our DFT code, DD-RSH-CAM single point (11 atoms, 50 k-points): 16 s on 16 vCPUs (AMD EPYC).", "Our DFT code, DD-RSH-CAM's screened stand-in single point with band energies (11 atoms, 50 k-points, bands at 1 k-point): 18 s on 16 vCPUs (AMD EPYC).", "Our DFT code, r²SCAN single point (11 atoms, 108 k-points): 3 s on 4 vCPUs (AMD EPYC 9R45).", "Our DFT code, HSE06 single point with band energies (11 atoms, 50 k-points, bands at 1 k-point): 16 s on 16 vCPUs (AMD EPYC).", "Our DFT code, r²SCAN single point with band energies (11 atoms, 196 k-points, bands at 4 k-points): 7 s on 4 vCPUs (AMD EPYC).", "Our DFT code, r²SCAN DFPT Γ-point phonons, permittivity and Born charges with their ground state (11 atoms, 108 k-points, further k-points of its own for the field's response): 48 s on 4 vCPUs (Intel Xeon 6975P-C).", "pydefect, finite-size charge corrections, 37 runs: 2 to 7 s each on 4 vCPUs (AMD EPYC), summing to 1.7 min.", "Its runs, timed or not, include those on the perfect crystal, and the semilocal search for the defect's structures."]}}